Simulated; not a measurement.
{"formula": "Ba8In2Si", "space_group": "C2/m", "property": "relaxed structure and formation energy", "method": {"name": "r²SCAN", "program": "dft", "known_error": "On alloys and other crystals with few anions or none in our tests, it missed measured formation enthalpies by 0.05 eV per atom and volumes by 1.5% on average. Its competing phases and elements may have used any of our builds. Put on one zero, their energies agreed within 0.13 meV per atom in nine of ten, but about one magnetic run in fifty ended in another state."}, "notes": ["A learned potential took the relaxation's first steps, and DFT finished it. No distortion of lower symmetry was looked for, except any that an order of spins or orbitals brings, so the crystal may be unstable against one.", "The hull is built from a list of measured and predicted phases of these elements, in the same method. Most of those were relaxed by a learned potential and then loosely by DFT, which in a few left the potential's cell as it was.", "The states at the Fermi level are averaged over about 0.1 eV.", "A label such as Ba1 counts that element's sites, in the structure's order.", "The formation energy is relative to bcc Ba, tetragonal In and diamond Si.", "Our list of phases has no other structure of this formula, so none was compared."], "caution": "Some of these results are doubtful; see the notes after them.", "values": {"formation_energy_eV_per_atom": -0.347, "energy_above_hull_meV_per_atom": 30, "cohesive_energy_eV_per_atom": 2.69, "band_gap_eV": 0.0, "states_at_fermi_level_per_eV_per_atom": 0.36, "unenhanced_sommerfeld_coefficient_mJ_per_K2_per_mol_of_atoms": 0.85, "density_g_per_cm3": 4.54, "volume_Å3_per_atom": 45.1, "magnetic_order": "ferromagnetic", "kind_of_order_is_decided_in_this_method": false, "net_moment_μB_per_formula_unit": 1.98, "dimensions_of_bonding": 3, "is_polar": false, "nearest_neighbours_Å": {"Ba–Si": 3.4, "Ba–In": 3.56}, "neighbours": {"Ba1": "1 Si at 3.40 Å, 2 In at 3.86 Å and 7 Ba at 3.97 to 4.45 Å", "Ba2": "1 Si at 3.49 Å, 3 In (1 at 3.73 and 2 at 3.76 Å) and 7 Ba at 3.96 to 4.45 Å", "Ba3": "3 In (1 at 3.56 and 2 at 3.77 Å) and 8 Ba at 3.96 to 4.41 Å", "Ba4": "2 Si at 3.54 Å, 1 In at 3.67 Å and 5 Ba (1 at 3.79, 2 at 3.97 and 2 at 4.02 Å)", "In": "9 Ba at 3.56 to 3.86 Å", "Si": "8 Ba (2 at 3.40, 2 at 3.49 and 4 at 3.54 Å) [cube]"}, "lowest_mixture_of_other_formulas": [{"formula": "Ba28In11", "space_group": "Imm2", "share_of_atoms": 0.645, "formation_energy_eV_per_atom": -0.395, "structure_is_by_analogy": true}, {"formula": "Ba2Si", "space_group": "Pnma", "share_of_atoms": 0.273, "formation_energy_eV_per_atom": -0.448, "structure_is_from": "the Materials Project"}, {"formula": "Ba", "share_of_atoms": 0.083}], "energy_above_that_mixture_meV_per_atom": 30}, "structure": {"cell": {"a": 21.23, "b": 5.98, "c": 8.246, "beta": 108.61}, "sites": [["Ba", "4i", 0.0963, 0, 0.4181], ["Ba", "4i", 0.1568, 0, 0.9484], ["Ba", "4i", 0.29, 0, 0.7036], ["Ba", "4i", 0.4757, 0, 0.2022], ["In", "4i", 0.319, 0, 0.3014], ["Si", "2a", 0, 0, 0]], "relaxed_in": "r²SCAN", "before_relaxation": {"source": "a calculated one from the Alexandria database", "space_group": "C2/m", "cell": {"a": 21.192, "b": 6.003, "c": 8.275, "beta": 108.4}, "sites": [["Ba", "4i", 0.0944, 0, 0.4205], ["Ba", "4i", 0.1568, 0, 0.9504], ["Ba", "4i", 0.2915, 0, 0.7003], ["Ba", "4i", 0.4746, 0, 0.2012], ["In", "4i", 0.3182, 0, 0.2981], ["Si", "2a", 0, 0, 0]]}}, "notes_on_the_results": {"notes": ["The magnetic order is undecided, since a rougher run with opposed spins, which are slight within the atomic spheres, ended near or below parallel spins and wasn't followed up. DFT often gives a metal weak moments that the real one lacks, so this one's may not be real."]}, "run_times": {"relaxation_and_ground_state": ["The learned potential PET-MAD, first guess at the structure, which DFT may not use (11 atoms): 12 s on 4 vCPUs (AMD EPYC).", "r²SCAN single point (11 atoms, 24 k-points, spin-polarised): 19 s on 4 vCPUs (AMD EPYC).", "r²SCAN single point, 9 runs (light settings): from 8 s (11 atoms, 120 k-points) to 55 s (11 atoms, 120 k-points, spin-polarised) on 16 vCPUs (AMD EPYC), summing to 3.8 min.", "r²SCAN relaxation, 6 runs: from 17 s (11 atoms, 200 k-points, 2 steps) to 2.1 min (22 atoms, 120 k-points, spin-polarised, 5 steps) on 16 vCPUs (AMD EPYC), summing to 4.8 min.", "r²SCAN single point with band energies, 2 runs (11 atoms, 240 k-points, spin-polarised): 45 s (bands at 53 k-points) and 57 s (bands at 156 k-points) on 16 vCPUs (AMD EPYC).", "Together these used 2.8 vCPU-hours."]}}